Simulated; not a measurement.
{"formula": "Ti2Ta2Mo", "space_group": "C2/m", "property": "Bader charges", "method": {"name": "r²SCAN, with Bader's analysis of the density", "program": "our DFT code", "known_error": "In our tests on over 100 crystals, our DFT code's and VASP's mean charges of an element differed by 0.01 e in the median, and by about 0.3 e at most, in perchlorates, where our DFT code's match a calculation with all the electrons."}, "notes": ["A Bader charge is not an oxidation state: in a salt it's usually smaller, and in an alloy it also counts how the atoms share the space.", "Our own script averages the atoms' charges, and gives any maximum of the density on a bond between two like atoms of a non-metal or metalloid to those atoms.", "Electrons between the atoms, as in an electride, count as an atom's unless the density has a maximum there.", "The values leave out spin–orbit coupling."], "values": {"mean_charges_e": {"Ti": 0.95, "Ta": -0.39, "Mo": -1.12}, "mean_basin_volumes_Å3": {"Ti": 11.8, "Ta": 20.7, "Mo": 20.4}}, "structure": {"cell": {"a": 10.294, "b": 3.211, "c": 7.251, "beta": 134.62}, "sites": [["Ti", "4i", 0.2176, 0, 0.8062], ["Ta", "4i", 0.4098, 0, 0.6211], ["Mo", "2a", 0, 0, 0]], "relaxed_in": "r²SCAN", "starting_structure": "a calculated one from the Alexandria database"}, "ground_state": {"method": "r²SCAN", "program": "our DFT code", "energy_above_hull_meV_per_atom": 47, "magnetic_order": "none"}, "run_times": {"this_property": ["Our DFT code, r²SCAN single point with Bader charges (5 atoms, 1,029 k-points): 33 s on 4 vCPUs (AMD EPYC)."]}}